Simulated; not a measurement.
{"formula": "Sc2Pt4GaGe", "space_group": "Amm2", "property": "optical response and colour of a metal", "method": {"name": "r²SCAN", "program": "dft", "known_error": "In our tests on 21 metals, its reflectance near 633 nm missed the measured one by 4 percentage points in the median, but by 19 to 28 in copper, TiN and AuAl₂, and in an earlier test by 38 in VN."}, "notes": ["The spectrum is that of independent particles, without local fields or spin–orbit coupling. The free electrons' damping isn't calculated, but taken as 0.1 eV. The transitions between bands are smeared by 0.1 eV, and their lifetimes, which would smooth peaks and dips, are left out.", "A reflectance is a flat surface's at normal incidence, and the colour is that of its mirror reflection in daylight. They and ε are means over polarisations. The film is free-standing and has that mean ε, and the sunlight is AM1.5G. The sphere is far smaller than the wavelength, and a value for a range is a mean over photon energy.", "The lowest plasmon is taken as the first energy at which ε₁ rises through zero with an ε₂ under 2, or under 5 if that zero is sharp. The strongest peak of energy loss can lie far higher. Over 8 eV ε₁ often grazes zero, so the plasmon can be many eV wide, and another zero could have counted. Its energy hasn't been tested against measurement."], "values": {"unscreened_plasma_energy_of_free_electrons_eV": 3.5, "least_unscreened_plasma_energy_over_polarisations_eV": 2.54, "polarisation_of_plasmon_and_onset": "along b", "lowest_plasmon_eV": 13.79, "interband_onset_eV": null, "reflectance_percent": {"450 nm": 47, "550 nm": 50, "633 nm": 51, "650 nm": 51}, "permittivity_at_633_nm": {"ε1": 7.0, "ε2": 21}, "interband_ε2": {"0.5 eV": 27, "0.75 eV": 17, "1 eV": 15, "1.25 eV": 19, "1.5 eV": 22, "2 eV": 21, "3 eV": 14, "5 eV": 10}, "colour_CIELAB": {"L*": 76, "a*": -1, "b*": 3, "C*": 3}, "sunlight_absorbed_by_an_opaque_piece_percent": 49, "daylight_through_a_10_nm_film_percent": 23, "width_of_hyperbolic_range_eV": 0.0, "absorption_of_a_small_sphere_in_water_um2_per_um3": {"400 to 700 nm": 13, "700 to 1350 nm": 4.9}, "mean_interband_ε2_from_800_to_2500_nm": 19}, "structure": {"cell": {"a": 7.178, "b": 3.531, "c": 10.458}, "sites": [["Sc", "2a", 0, 0, 0], ["Sc", "2b", 0.5, 0, 0.0726], ["Pt", "4c", 0.2022, 0, 0.6658], ["Pt", "4c", 0.2994, 0, 0.4075], ["Ga", "2a", 0, 0, 0.2788], ["Ge", "2b", 0.5, 0, 0.7942]], "relaxed_in": "r²SCAN", "starting_structure": "a calculated one from the Open Quantum Materials Database"}, "ground_state": {"method": "r²SCAN", "program": "dft", "energy_above_hull_meV_per_atom": 5, "magnetic_order": "none"}, "notes_on_the_results": {"notes": ["The free electrons' plasma energy is 3.50 eV (2.5 along a, 4.7 along b and 2.8 along c). The plasmon is given for light polarised along b, where the crystal conducts best. That polarisation's ε₁ first rises through zero at 1.15 eV, but with an ε₂ of 13 that is too damped to count as a plasmon. The lowest zero that is sharp, or has little loss, is the plasmon at 13.79 eV.", "Up to 8 eV, the mean ε₂ of the transitions between bands has a local peak of 22 at 1.6 eV. For light polarised along b, the ε₂ of the transitions between bands is already over 1 at 0.3 eV, the lowest energy that is looked at, so no onset is given. A clear window, in which it stays under 1 just above the plasmon, is looked for only where the plasmon lies under 5 eV.", "At 633 nm, depending on the polarisation, it reflects 49% along a, 49% along b and 54% along c, a contrast of 6 points by the unrounded values.", "The absorption of a small sphere of it in water has no strong, clear peak between 0.5 and 5 eV, but rises to 49 μm² per μm³ by 5 eV. The sphere's plasmon needs ε₁ near −3.5 and a small ε₂.", "From 3.96 eV to 5.29 eV, ε₁ is negative for one polarisation and positive for another, and that is the widest of several such stretches. But to count as hyperbolic it has to be larger in size than ε₂ in both, and no such range is 0.05 eV wide. Within that stretch it comes nearest at 4.24 eV, where ε is 3.6 + 18i along a, 0.59 + 11i along b and −2.4 + 12i along c."]}, "run_times": {"this_property": ["r²SCAN single point with independent-particle optics (8 atoms, 432 k-points, 70 empty bands): 78 min on 4 vCPUs (AMD EPYC)."]}}